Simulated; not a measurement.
{"formula": "SrAl2O4", "space_group": "C2", "property": "spin–orbit splittings at the band edges", "method": {"name": "r²SCAN with spin–orbit coupling", "program": "dft", "known_error": "In our tests on 11 semiconductors with no atom heavier than tellurium, r²SCAN's split-off energies were typically 5% under the measured ones (in Carrier and Wei, arXiv:cond-mat/0403409), while its gaps are usually too narrow, and its spin splittings have had only one test against measurement (Sakano et al., arXiv:1205.3005)."}, "notes": ["The bands, and so the gap, were made self-consistent with spin–orbit coupling, with no atom moved.", "Coordinates of k are in the reciprocal axes of the conventional cell.", "The remaining notes are on the crystal's structure and ground state.", "The gap in r²SCAN is typically 20 to 30% too narrow, by our tests."], "caution": "The crystal's structure or ground state is in some doubt; see the notes after the results.", "structure": {"cell": {"a": 8.974, "b": 5.069, "c": 8.502, "beta": 93.64}, "sites": [["Sr", "4c", 0.0126, 0, 0.2413], ["Al", "4c", 0.1659, 0.4799, 0.5529], ["Al", "4c", 0.1671, 0.5339, 0.9437], ["O", "2a", 0, 0.6722, 0], ["O", "2b", 0, 0.3044, 0.5], ["O", "4c", 0.1667, 0.6128, 0.7434], ["O", "4c", 0.1735, 0.1909, 0.9699], ["O", "4c", 0.1867, 0.7507, 0.4295]], "relaxed_in": "r²SCAN", "starting_structure": "a calculated one from the Materials Project"}, "values": {"r²SCAN_gap_without_the_coupling_eV": 4.87, "r²SCAN_gap_with_the_coupling_eV": 4.87, "valence_top_at": "zone-boundary point k = (0.5, 0.5, 0)", "conduction_bottom_at": "Γ", "valence_spin_splitting_meV": 0, "valence_spin_splitting_coefficient_α_eV_Å": "under 0.05", "conduction_spin_splitting_meV": 0, "conduction_spin_splitting_coefficient_α_eV_Å": "under 0.05"}, "measured": ["Measured on SrAl2O4 (P21): band gap 6.5 eV."], "ground_state": {"method": "r²SCAN", "program": "dft", "energy_above_hull_meV_per_atom": 15, "magnetic_order": "none"}, "notes_on_the_results": {"notes": ["Without the coupling, neither edge is a threefold level that lies clear of the other bands, so no split-off energy is given.", "Spins at the valence edge: the band's two branches lie within 1 meV of each other. Near the zone-boundary point k = (0.5, 0.5, 0) they have no splitting that is linear in k, or one with a coefficient under 0.05 eV Å.", "Spins at the conduction edge: the band's two branches lie within 1 meV of each other. Near Γ they have no splitting that is linear in k, or one with a coefficient under 0.05 eV Å.", "The remaining notes are on the crystal's structure and ground state.", "The crystal lies 15 meV per atom above another structure of this formula, a measured one (COD 2002284) in space group P2_1."]}, "run_times": {"this_property": ["r²SCAN+SOC single point with band energies (14 atoms, 48 k-points, with a search for the band edges over many further k-points): 22 s on 16 vCPUs (AMD EPYC)."]}}